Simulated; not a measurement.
{"molecule": "MoMe6", "what": "The cross section and rate for the ionisation of hexamethylmolybdenum by electrons, with its polarisability, in the gas", "formula": "C6H18Mo", "ligands": {"Me": "methyl"}, "about": "Each species is calculated as one molecule in vacuum, in its lowest form found. Molecules are chosen to fill series, and some have never been made.", "series": ["The ions of MoX6, in the gas", "The ions of MoMeₙ, in the gas", "The ions of MoMe₆₋ₙFₙ, in the gas", "The ions of MoMe₆₋ₙClₙ, in the gas"], "method": {"structure": "The lowest form found of the neutral, a singlet, from starts that the learned potential OrbMol-v2 proposed. It was relaxed in ωB97X-D3(BJ), in PySCF.", "cross_section": "The binary-encounter-Bethe (BEB) model of Kim and Rudd (Phys. Rev. A 50, 3954), a formula with no fitted constant, on the binding and kinetic energies of Hartree–Fock orbitals from PySCF 2.15.1. Those are in def2-TZVP. The level with the largest share (99%) of the orbital that ωB97X-D3(BJ)'s ion lacks is moved to ωB97M-V's vertical ionisation energy, as is any that lies above that, and the others keep Hartree–Fock's energies, which are often too deep. The rates depend strongly on those levels, so they're rougher than the peak. It's the total over all the ions that a collision gives, but leaves out excitation followed by autoionisation. Orbitals of like energies are listed together. Atoms beyond Ne have that basis uncontracted, and SBKJC core potentials, after Huo and Kim (Chem. Phys. Lett. 319, 576). Ionisation from those cores is left out.", "on_G₀W₀'s_levels": "The same sum, on ωB97X-D3(BJ)'s orbitals in that basis, with their binding energies from PySCF's G₀W₀ (density-fitted, by analytic continuation), and with no level moved. Each estimates a band of the photoelectron spectrum, without spin–orbit coupling, though beyond about 20 eV a real band often breaks up into satellites. Levels that DFT puts deeper than 40 eV only keep DFT's energies, and are marked so. A level's make-up is Löwdin's, in the free atoms' orbitals.", "dipole_and_polarisability": "ωB97M-V without its VV10 term, in PySCF, with all electrons in x2c-TZVPPall and diffuse functions. The polarisability is the electronic part alone, from the dipole in small static fields."}, "checks_against_measurements": ["On 1 measured peak cross section of a transition metal's compound, BEB on Hartree–Fock's levels is off by 0.30 Å² (2.0%), but that is too few to judge. BEB on G₀W₀'s levels is off by 9.7%.", "The rates, and the cross sections away from the peak, aren't checked.", "On 23 measured first photoelectron bands of transition metals' compounds (mostly closed shells), G₀W₀ is off by a mean of 0.25 eV (2.6%) and at most 0.7 eV, which passes the limit of 5% that was set beforehand. Their deeper levels aren't checked.", "On 16 measured polarisabilities (of hydrides, halides, three metallocenes and OsO4), ωB97M-V is off by a mean of 0.31 Å³ (3.6%), which passes the limit of 6% that was set beforehand, as do its trends. It had no case like this one, so this counts as unchecked."], "vertical_ionisation_energy_eV": {"ωB97M-V": 8.73, "PBE0-D3(BJ)": 8.44, "r²SCAN-D4": 8.27, "B2GP-PLYP-D3(BJ)": 8.71, "CCSD(T)": 8.72}, "Hartree–Fock_orbitals_[binding_eV,kinetic_eV,electrons]": [[9.5, 34.6, 2, "moved to the ionisation energy"], [10.5, 37.9, 4], [11.8, 38.1, 4], [12.3, 26.5, 2], [13.6, 29.0, 6], [14.8, 26.0, 6], [15.1, 26.1, 6], [15.8, 23.4, 4], [16.7, 21.7, 2], [24.2, 35.0, 4], [25.0, 33.3, 6], [26.0, 29.9, 2], [52.0, 50.4, 6], [83.6, 33.2, 2], [304.9, 436.0, 12]], "BEB_cross_section_Å²": {"10 eV": 0.224, "12 eV": 0.949, "15 eV": 3.08, "20 eV": 8.62, "30 eV": 16.2, "50 eV": 22.3, "70 eV": 23.5, "100 eV": 22.8, "200 eV": 17.9, "500 eV": 10.4, "1000 eV": 6.3}, "its_peak": {"eV": 72, "Å²": 23.5}, "BEB_rate_coefficient_for_Maxwellian_electrons_m³_per_s": {"kT = 2 eV": {"value": 5.8e-16, "with_the_methods'_highest_and_lowest_ionisation_energies": [5.8e-16, 6.8e-16]}, "kT = 3 eV": {"value": 4.7e-15, "with_the_methods'_highest_and_lowest_ionisation_energies": [4.7e-15, 5.1e-15]}, "kT = 5 eV": {"value": 3.1e-14, "with_the_methods'_highest_and_lowest_ionisation_energies": [3.1e-14, 3.2e-14]}, "kT = 10 eV": {"value": 1.6e-13, "with_the_methods'_highest_and_lowest_ionisation_energies": [1.6e-13, 1.7e-13]}}, "on_G₀W₀'s_levels": {"G₀W₀_levels_[binding_eV,kinetic_eV,electrons,make-up]": [[8.8, 36.5, 2, "67% C 2p"], [9.4, 39.4, 4, "51% C 2p, 35% Mo 4d"], [10.4, 39.1, 4, "50% C 2p, 36% Mo 4d"], [11.1, 27.2, 2, "79% C 2p"], [12.5, 29.7, 6, "58% C 2p, 40% H 1s"], [13.7, 26.7, 10, "58% C 2p, 36% H 1s"], [13.9, 25.7, 2, "57% C 2p, 39% H 1s"], [14.6, 23.8, 4, "57% C 2p, 33% H 1s"], [15.3, 22.0, 2, "58% C 2p, 32% H 1s"], [20.9, 35.9, 4, "50% C 2s, 39% H 1s"], [21.6, 34.0, 6, "52% C 2s, 41% H 1s"], [22.4, 30.4, 2, "50% C 2s, 38% H 1s"], [45.9, 50.3, 6, "97% Mo 4p", "DFT's"], [73.2, 33.3, 2, "93% Mo 4s", "DFT's"], [279.0, 435.5, 12, "99% C 1s", "DFT's"]], "BEB_cross_section_Å²": {"10 eV": 0.373, "12 eV": 1.72, "15 eV": 5.03, "20 eV": 11.6, "30 eV": 20.2, "50 eV": 26.5, "70 eV": 27.4, "100 eV": 26.3, "200 eV": 20.4, "500 eV": 11.7, "1000 eV": 7.06}, "its_peak": {"eV": 68, "Å²": 27.4}, "BEB_rate_coefficient_for_Maxwellian_electrons_m³_per_s": {"kT = 2 eV": 9.2e-16, "kT = 3 eV": 6.9e-15, "kT = 5 eV": 4.2e-14, "kT = 10 eV": 2.1e-13}, "agreement": "Its first level, at 8.78 eV, is within 1% of ωB97M-V's vertical ionisation energy without its spin–orbit shift. Its peak is 17% above that on Hartree–Fock's levels, and its rate at kT = 3 eV is 49% above theirs."}, "in_ωB97M-V": {"dipole_moment_D": 1.15, "mean_polarisability_Å³": 20.4}, "atoms_in_ωB97X-D3(BJ)_Å": "Mo 0.000 0.000 0.000; C -0.596 0.441 -2.032; H -0.205 1.458 -2.211; H -0.081 -0.251 -2.718; H -1.669 0.431 -2.253; C 1.827 0.090 -1.050; H 1.956 -0.813 -1.669; H 2.577 0.058 -0.236; H 2.011 0.981 -1.665; C -1.708 -1.279 -0.355; H -2.054 -1.693 0.606; H -1.301 -2.108 -0.961; H -2.562 -0.841 -0.884; C -1.710 1.308 0.209; H -1.366 2.354 0.211; H -2.108 1.073 1.212; H -2.517 1.198 -0.525; C 0.461 -1.758 1.070; H 0.390 -2.711 0.528; H -0.147 -1.816 1.988; H 1.515 -1.594 1.366; C 0.571 1.333 1.532; H -0.124 1.463 2.372; H 0.815 2.320 1.105; H 1.509 0.882 1.910", "run_times": ["ωB97X-D3(BJ) relaxations of a neutral species, with its vibrations, and its single points in four functionals and with spin–orbit coupling, and its ions at that structure, its Hartree–Fock orbitals and its dipole in small fields, in PySCF (25 atoms): 1,650 s on 8 vCPUs (AMD EPYC).", "ωB97X-D3(BJ) single points of a neutral and its cation, with the neutral's Hartree–Fock orbitals and G0W0 levels, in PySCF (25 atoms): 154 s on 8 vCPUs (Intel Xeon)."]}